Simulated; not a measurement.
{"material": "amorphous Ge₂₄As₁₂Te₆₄", "nominal_atomic_percent": {"As": 12.0, "Ge": 24.0, "Te": 64.0}, "how_its_cells_were_made": "A learned potential (a NEP) cooled 6 melts of about 100 atoms (starting temperature 1200 K) at 0.7 K/ps, under 0.3 GPa, and another, PET-MAD, annealed them. VASP, in r²SCAN+rVV10 without spin, then relaxed each glass's atoms and volume at 0 K. The melts were cooled under a load, which was chosen to bring six trial glasses near their measured densities. So fast a quench leaves more disorder than a real glass has, and the composition may really crystallise or unmix.", "cell": "Number 1 of 6. One cell's values scatter about the glass's.", "atoms_in_the_cell": {"As": 12, "Ge": 24, "Te": 64}, "structure": {"method": "A learned potential's quench, last relaxed in r²SCAN+rVV10 by our DFT code.", "cubic_cell_side_angstrom": 14.926, "positions_angstrom": {"As": [[10.95, 7.22, 14.71], [12.47, 14.28, 10.69], [8.97, 0.14, 10.56], [6.0, 12.7, 12.95], [6.32, 5.46, 12.91], [1.64, 4.59, 5.28], [7.3, 9.87, 3.68], [8.01, 1.23, 2.53], [10.0, 6.02, 6.98], [4.79, 0.39, 0.07], [14.32, 5.58, 4.7], [13.89, 9.55, 0.4]], "Ge": [[7.55, 6.22, 7.83], [13.75, 13.97, 12.84], [1.14, 10.25, 3.3], [13.96, 9.85, 12.88], [13.73, 3.4, 3.57], [4.08, 7.54, 7.96], [5.35, 14.85, 9.59], [10.16, 14.25, 0.16], [12.62, 4.9, 6.82], [4.71, 3.68, 8.89], [2.48, 11.26, 6.66], [8.42, 12.62, 10.64], [10.32, 11.81, 13.67], [9.81, 7.59, 5.07], [9.47, 9.55, 8.11], [1.01, 8.92, 9.59], [1.31, 12.74, 3.28], [14.85, 11.15, 6.3], [8.51, 14.11, 3.89], [5.54, 2.75, 14.69], [1.54, 5.28, 9.8], [14.4, 12.72, 9.79], [7.87, 1.61, 6.65], [1.62, 3.81, 1.36]], "Te": [[7.91, 3.72, 14.12], [7.07, 8.83, 0.2], [2.07, 3.19, 8.23], [1.51, 9.32, 0.88], [12.24, 3.36, 10.9], [0.55, 11.99, 12.15], [10.36, 1.77, 1.37], [7.37, 7.32, 4.24], [3.27, 10.29, 9.68], [6.84, 13.69, 0.33], [11.64, 6.87, 3.35], [5.07, 6.81, 14.84], [13.73, 3.53, 0.97], [6.41, 12.58, 8.95], [10.54, 0.77, 12.53], [10.51, 12.74, 2.8], [4.21, 6.23, 10.3], [9.63, 10.64, 1.16], [10.29, 10.05, 5.69], [9.35, 2.85, 8.46], [7.72, 4.55, 9.87], [9.4, 14.48, 6.31], [11.44, 9.63, 12.36], [10.46, 5.68, 12.63], [0.53, 0.84, 0.96], [13.57, 13.47, 6.37], [3.99, 11.23, 13.78], [7.59, 2.98, 4.42], [0.97, 2.16, 4.43], [13.59, 6.92, 0.13], [4.29, 1.05, 2.55], [5.32, 5.26, 6.68], [13.82, 10.31, 8.67], [1.21, 7.1, 7.71], [0.36, 1.15, 13.09], [4.74, 3.84, 2.0], [10.88, 7.5, 8.91], [10.37, 11.79, 9.15], [9.98, 5.54, 1.61], [2.1, 13.35, 0.9], [3.08, 14.76, 10.85], [2.06, 5.14, 13.91], [14.09, 1.36, 10.03], [6.95, 8.73, 8.45], [5.25, 9.91, 2.05], [6.72, 1.18, 11.42], [12.55, 2.33, 6.96], [1.39, 14.23, 8.68], [13.72, 9.76, 4.34], [13.98, 14.08, 3.66], [5.3, 1.22, 7.27], [8.22, 7.26, 12.29], [0.23, 7.76, 11.83], [3.64, 3.13, 12.85], [12.73, 13.1, 0.1], [6.04, 13.31, 4.2], [2.81, 13.52, 5.24], [7.79, 10.81, 12.52], [6.39, 11.12, 5.83], [1.5, 6.1, 3.01], [4.15, 9.05, 12.06], [2.99, 9.38, 4.85], [13.47, 5.31, 9.33], [11.6, 2.1, 4.32]]}}, "density": {"method": "The volume that VASP's r²SCAN+rVV10 gave after the learned potential's quench.", "known_error": "It was about 4% under the measured density in 32 chalcogenide glasses and films.", "g_per_cm3": 5.4}, "thermal_conductivity": {"method": "Calculated by the harmonic theory of Allen and Feldman, in r²SCAN+rVV10 without spin, by our plane-wave PAW DFT code. That relaxed the cell's atoms again at its volume, to 0.003 eV/Å, and found its force constants by perturbation theory, at 300 eV and Γ. They were interpolated to 4×4×4 wavevectors. The long-ranged forces of the Born charges are left out in this cell, where the filled and empty levels at that k-point, which may be a defect's, lie within 0.5 eV, and the levels there are smeared by 0.05 eV. A mode's diffusivity sums its couplings to the others by the heat flux, and we gave that sum's delta function a Gaussian's standard deviation of 0.28 meV, which is four spacings of the lower half of the modes. The modes have Bose–Einstein statistics, and the structure is frozen at every temperature. Anharmonicity, the long free paths of sound waves, any electrons' heat and a film's interfaces are left out.", "known_error": "It usually reads low, and it failed its check on changes. For about 35 chalcogenide glasses and films at room temperature, it gave a median of about 0.75 of the measured value, and 0.6 to 1.15 for eight in ten. Most bulk selenides read about 0.7, as did Ge₂Sb₂Te₅, the best-measured film, while one laboratory's films and two Te-rich glasses mostly read high. It followed the changes among bulk Ge–Ga–Se glasses, but among like tellurides it did worse than assuming none. Other temperatures are unchecked, and many such glasses soften or crystallise below 600 K.", "at_300_k_w_per_m_k": 0.134, "along_x_y_and_z_at_300_k_w_per_m_k": [0.134, 0.132, 0.136], "by_temperature_w_per_m_k": {"100 K": 0.127, "150 K": 0.131, "200 K": 0.132, "250 K": 0.133, "300 K": 0.134, "400 K": 0.134, "500 K": 0.134, "600 K": 0.134}}, "run_times": ["r²SCAN+rVV10 relaxation, perturbation theory and Allen–Feldman sums in our DFT code (100 atoms): 3,608 s on 16 vCPUs (AMD EPYC)."]}